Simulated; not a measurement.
{"formula": "ZnCo2O4", "space_group": "Fd-3m", "property": "the optical frequencies, with the atoms that move in each", "method": {"name": "lattice dynamics at Γ, starting from the crystal as relaxed in r²SCAN+U (U = 2.3 eV on Co)", "program": "our DFT code", "run_in": "r²SCAN+U", "as_run": ["Our DFT code calculated the vibrations at Γ by perturbation theory in r²SCAN+U, for the relaxed crystal."], "in_general": "The harmonic frequencies at the zone centre of the primitive cell are calculated in the ground state's own method and magnetic order, for a metal or an insulator. They leave out the longitudinal shift, anharmonicity and the rest of the zone, so they can't show that a crystal is stable. Against 15 or more crystals' measurements, r²SCAN's and HSE06's highest frequency was typically 2 or 3% off, more if soft. Our DFT code gives the force constants, or VASP the forces on displaced atoms, from which our own scripts take them. The scripts impose the crystal's symmetry and the acoustic sum rule, and find the modes."}, "values": {"lowest_optical_vibration_at_Γ_in_cm⁻¹": 186, "highest_vibration_at_Γ_without_the_longitudinal_shift_in_cm⁻¹": 730}, "structure": {"origin_choice": 2, "cell": {"a": 8.068}, "sites": [["Zn", "8a", 0.125, 0.125, 0.125], ["Co", "16d", 0.5, 0.5, 0.5], ["O", "32e", 0.2638, 0.2638, 0.2638]], "relaxed_in": "r²SCAN+U (U = 2.3 eV on Co)", "starting_structure": "a calculated one from the Materials Project"}, "notes_on_the_results": {"notes": ["Our DFT code calculated the vibrations at Γ by perturbation theory in r²SCAN+U, for the relaxed crystal.", "Optical vibrations at Γ in cm⁻¹, each with the element that has the largest share of its kinetic energy: 186 (×3, 95% Zn), 203 (×3, 64% Zn), 247 (×3, 76% Co), 374 (×2, 98% Co), 396 (×3, 82% Co), 476 (×3, 100% O), 485 (100% Co), 509 (×2, 100% O), 539 (×2, 98% O), 540 (×3, 76% O), 541 (×3, 97% O), 581 (×3, 71% O), 642 (×3, 98% O), 678 (×3, 83% O), 706 (100% O), 730 (100% O). In a polar crystal these are the transverse frequencies.", "Each element's frequency in cm⁻¹, if one of its atoms moved in every primitive cell, all in step, with the other atoms held, as a root mean square over sites and directions: Zn 219, Co 387 and O 559. The root mean square of all the frequencies at Γ, with the three acoustic ones as zero, is 478 cm⁻¹."]}, "run_times": {"this_calculation": ["Our DFT code, r²SCAN+U DFPT Γ-point phonons with their ground state (14 atoms, 5×5×5 k-mesh): 1.7 min on 16 vCPUs (AMD EPYC)."]}}